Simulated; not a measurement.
{"formula": "V2WO8", "space_group": "Cm", "property": "quasiparticle band gap", "method": {"name": "G₀W₀ from r²SCAN with the DFT code's correction for the incomplete basis, without phonons or spin–orbit coupling, but for the values that name the coupling", "program": "The DFT code, with the basis correction from", "known_error": "In our tests on 28 compounds of Ti, V or Cr, G₀W₀ from r²SCAN with the basis correction and the self-energy's diagonal alone missed 9 measured band gaps by 0.3 eV on average (by 6% in the median) and by 0.9 at worst, and was too wide in 7 and too narrow in 2. It lay from 0.27 eV below to 2.61 eV above the 19 measured optical gaps, which excitons can lower, and differed from them by 32% in the median. Spin–orbit coupling was included in 24 of those tests."}, "notes": ["For the gap with spin–orbit coupling, each band edge is moved as the coupling moves it in r²SCAN.", "Excitons absorb light below this gap: by some tens of meV in a covalent semiconductor, by up to several tenths of an eV in an oxide, and by 1 to 4 eV where molecular ions or separate groups, such as NO₂⁻ or VO₄³⁻, hold them.", "Coordinates of k are in the reciprocal axes of the conventional cell."], "values": {"band_gap_eV": 2.56, "gap_type": "indirect", "valence_top_at": "zone-boundary point k = (0.5, 0.5, −0.5)", "conduction_bottom_at": "zone-boundary point k = (1, 0, 0)", "least_direct_gap_eV": 2.91, "least_direct_gap_at": "zone-boundary point k = (1, 0, −0.5)", "numerical_error_eV": 0.25, "quasiparticle_weight_at_valence_top": 0.71, "quasiparticle_weight_at_conduction_bottom": 0.74, "gap_between_the_same_states_in_r²SCAN_eV": 1.62, "gap_between_the_same_states_with_bare_exchange_eV": 12.9, "band_gap_with_spin_orbit_eV": 2.56, "least_direct_gap_with_spin_orbit_eV": 2.91}, "structure": {"cell": {"a": 18.967, "b": 3.665, "c": 4.107, "beta": 90.12}, "sites": [["V", "2a", 0, 0, 0], ["V", "2a", 0.3792, 0, 0.2066], ["W", "2a", 0.1899, 0, 0.0252], ["O", "2a", 0.0007, 0, 0.6158], ["O", "2a", 0.0908, 0, 0.0978], ["O", "2a", 0.1898, 0, 0.6052], ["O", "2a", 0.2884, 0, 0.1023], ["O", "2a", 0.3777, 0, 0.5907], ["O", "2a", 0.4806, 0, 0.0955], ["O", "2a", 0.6894, 0, 0.1147], ["O", "2a", 0.8981, 0, 0.112]], "relaxed_in": "r²SCAN", "starting_structure": "a calculated one from the Alexandria database"}, "ground_state": {"method": "r²SCAN", "program": "dft", "energy_above_hull_meV_per_atom": 25, "band_gap_eV": 1.62, "band_gap_with_spin_orbit_eV": 1.62, "magnetic_order": "none"}, "notes_on_the_results": {"notes": ["On 72 k-points, with the screening and the empty bands cut off at 100 eV, G₀W₀'s gap is an unconverged 2.67 eV between the final edge states. Extrapolating the mesh, from 36 and 72 points, changes that by 0.00 eV. The DFT code's own correction for the incomplete basis, taken from two further runs on that finer mesh, one without it and one with it and with the program's own choice of bands and screening cutoff, changes it by −0.11 eV. The numerical error is about ±0.25 eV, mostly from the basis. The basis's share of that error isn't measured for this crystal, but is taken as 40% of the correction, and at least 0.25 eV.", "The compact d levels of V converge very slowly with the basis in GW, so where they form a band edge, the gap rests on the DFT code's correction for that basis, and may be off by a few tenths of an eV. Its accuracy isn't established for V, where the error may be larger.", "Spin–orbit coupling changes r²SCAN's gap by under 0.02 eV.", "As is usual, this G₀W₀ takes only the self-energy's diagonal, and linearises the quasiparticle equation. The weights Z are from the runs without the basis correction.", "The DFT code gives the quasiparticle levels and their correction for the basis, and our own scripts extrapolate them in k-points and interpolate them onto a denser mesh of k-points."]}, "run_times": {"this_property": ["G₀W₀@r²SCAN quasiparticle energies with their ground state (11 atoms, 36 k-points, 368 bands, 100 eV screening cutoff): 38 s on 4 vCPUs (AMD EPYC).", "G₀W₀@r²SCAN quasiparticle energies with their ground state (11 atoms, 72 k-points, 368 bands, 100 eV screening cutoff): 35 s on 16 vCPUs (AMD EPYC).", "r²SCAN single point with band energies (11 atoms, 60 k-points, bands at 27 k-points): 10 s on 4 vCPUs (AMD EPYC).", "G₀W₀@r²SCAN quasiparticle energies without the basis correction, with their ground state (11 atoms, 72 k-points, 368 bands, 100 eV screening cutoff): 83 s on 4 vCPUs (Intel Xeon).", "G₀W₀@r²SCAN quasiparticle energies with the basis correction, with their ground state (11 atoms, 72 k-points, 241 bands, 100 eV screening cutoff): 93 s on 4 vCPUs (Intel Xeon).", "r²SCAN+SOC single point with band energies (11 atoms, 60 k-points, with a search for the band edges over many further k-points): 12 s on 16 vCPUs (AMD EPYC).", "Together these used 27 vCPU-minutes."]}}